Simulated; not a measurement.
{"formula": "NiBi3", "space_group": "Pnma", "property": "pair of antisites", "of": {"defect": "Bi and Ni on each other's sites", "charge": 0}, "method": {"name": "r²SCAN+rVV10 supercell, relaxed in a fixed cell", "program": "dft", "known_error": "It wasn't checked against measurement; in our tests larger cells changed it by up to 0.52 eV, and may change it by more where the two atoms aren't neighbours or leave their sites."}, "notes": ["Two nearby atoms of unlike elements, from among Bi and Ni, were exchanged in a supercell of 48 atoms that repeats every 9.8 Å, and all atoms were relaxed in the fixed cell.", "An element's sites are numbered in the order in which the structure lists them.", "The values leave out spin–orbit coupling."], "values": {"energy_to_exchange_two_nearby_atoms_eV": 3.23}, "structure": {"cell": {"a": 8.84, "b": 4.139, "c": 11.42}, "sites": [["Ni", "4c", 0.0901, 0.25, 0.0176], ["Bi", "4c", 0.3061, 0.25, 0.3873], ["Bi", "4c", 0.3828, 0.25, 0.083], ["Bi", "4c", 0.4044, 0.25, 0.6736]], "relaxed_in": "r²SCAN+rVV10", "starting_structure": "a calculated one from the Materials Project"}, "ground_state": {"method": "r²SCAN+rVV10", "program": "dft", "energy_above_hull_meV_per_atom": 13, "magnetic_order": "none"}, "notes_on_the_results": {"notes": ["The cheapest pair that stays exchanged is Bi3–Ni (4.81 Å), whose exchange takes 3.23 eV.", "The mean distance to the atoms that were nearest to each site goes from 2.73 to 2.50 Å with Ni on Bi3's site (3 Ni) and from 2.70 to 3.13 Å with Bi on Ni's site (2 Ni and 7 Bi, which end at 2.93 to 3.41 Å). The distances that shorten by 0.4 Å or more, to under 3.6 Å, are 3 Bi–Ni from 3.42 to 2.66 Å, 1 Bi–Ni from 3.36 to 2.77 Å, 1 Bi–Bi from 3.54 to 3.14 Å, 1 Bi–Bi from 3.76 to 3.19 Å, 1 Bi–Bi from 3.94 to 3.28 Å, 3 Bi–Bi from 4.14 to 3.36 Å and 1 more, which may include new bonds. In all, 5 Bi and 1 Ni move by 0.6 to 1.1 Å.", "One Bi lies 6.5 Å away, about as far as the supercell reaches, yet its bond to one Ni, which is 6.1 Å from the defect, goes from 2.73 to 2.84 Å. So the distortion may be that of the defect and its copies together, and a lone one's may differ. A learned potential (PET-OMat) gave DFT its first guess, and looked for other minima only for other pairs. Bi1–Ni (2.71 Å), Bi1–Ni (2.74 Å), Bi3–Ni (2.73 Å), Bi2–Ni (2.69 Å) and Bi1–Ni (4.96 Å) don't count, since on relaxing one of the two atoms goes back to its own site, or to another site of its element, or a like atom takes the site that it left. But the exchange of Bi1–Ni (2.71 Å) then leaves another defect, with an atom of Ni 3.1 Å from the nearest Ni site. That takes only about 0.6 eV, on the relaxation's k-points and with no further check, so the crystal may disorder more easily than its swap suggests. Further pairs were relaxed only with that potential, which can't rule out Bi1–Ni (4.63 Å), Bi3–Ni (4.96 Å), Bi2–Ni (4.80 Å) and 4 more."]}, "run_times": {"this_property": ["The learned potential PET-OMat, relaxations of a supercell with an antisite pair, 2 runs (48 atoms): 64 s (4 defect positions) and 72 s (9 defect positions) on 16 vCPUs (AMD EPYC).", "r²SCAN+rVV10 relaxation in a fixed cell, 7 runs (48 atoms, 18 k-points): from 2.0 min (12 steps) to 5.2 min (23 steps) on 16 vCPUs, summing to 25 min.", "r²SCAN+rVV10 single point, 12 runs: from 61 s (16 atoms, 360 k-points) to 4.5 min (48 atoms, 120 k-points) on 16 vCPUs, summing to 29 min.", "r²SCAN+rVV10 single point, 3 runs (48 atoms, 18 k-points, spin-polarised): 6 s each on one H100 GPU, summing to 17 s.", "r²SCAN+rVV10 single point (16 atoms, 54 k-points): 25 s on 4 vCPUs (Intel Xeon Platinum 8488C).", "Together these used 15 vCPU-hours and 17 s of an H100.", "Its runs, timed or not, include those on the perfect crystal."]}}